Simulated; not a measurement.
{"step": "Sc(CH3)Cp2* + H* → ScCp2* + CH4*", "abbreviations": {"Cp": "cyclopentadienyl, C5H5"}, "face": "Al₃Sc(111)", "about": "Part of a network of reactions for the thermal atomic layer deposition of Al3Sc on itself. The slab was cut from the crystal at rev-vdW-DF2's lattice (a = 4.094 Å), and is 7.3 Å thick, with its lowest 50% of atoms held and Al and Sc outermost. In rev-vdW-DF2 it had the lowest surface energy of 9 endings of 5 low-index faces that aren't polar, each in its smallest cell, at chemical potentials midway between those of the film's equilibria with its two neighbouring solids. In rev-vdW-DF2's tests of this slab with Cl, CO and an adatom, a finer k-mesh than the energies' moved an energy of adsorption by up to 0.03 eV (2.3%), a wider cell (where the site was the same) by 0.04 eV (2.8%), and more held layers by 0.11 eV (7.6%), where the percentages are of those energies' mean size.", "method": "Plane-wave PAW DFT in our DFT code. rev-vdW-DF2 made the structures and vibrations, from starts that learned potentials proposed, and r²SCAN+rVV10, optB88-vdW and RPBE are single points on those structures. optB88-vdW is close kin to rev-vdW-DF2, so their agreement shows little, and RPBE has no dispersion, so it binds large fragments too weakly. A star marks what is adsorbed. Each fragment is alone in its cell on a clean face, where a film that grows is crowded and rough. Energies are electronic, with no zero-point energy unless they say so. The slab is Al84Sc28, with its lowest 56 atoms held, in a cell of 2.03 nm² by 27.5 Å, with a dipole correction. Its k-mesh is 2×2 shifted for structures and 2×2 shifted for energies, which are extrapolated from a Gaussian smearing of 0.2 eV. Each energy had a search for lower electronic states. rev-vdW-DF2's also tested for a magnet, and the other methods have spin only where it found one. Wavenumbers are with the slab held still, so by the reduced mass the stretch of a bond to one of its atoms is too low, by up to about half where that atom is much the lighter. Reactants and products are each at their lowest found, and apart, from runs that aren't among those timed here. Atoms count as bonded within 1.22 times the sum of their covalent radii plus 0.1 Å, and hollows of different stacking aren't told apart.", "search": "The learned potential PET-MAD began 18 scans and 40 guesses with the bonds half made, and refined the lowest, which it also tried at 24 other places. Another learned potential climbed from 32 copies of the lowest tops. A second search began from a low pose of Sc(CH3)Cp2* that DFT had relaxed. DFT tried 4 of the lowest paths, and a lower one may exist. Moves between sites and conformers are taken to be faster than the step. One calculator jumped between all these structures, which is the likely cause of any warning on its trajectory's energy.", "known_errors": ["Against 15 barriers of small molecules on Ru, Rh, Ir and NiAl, derived from measurements (three are those of functionals that match molecular beams, one of them RPBE), the mean absolute error was 0.41 eV (46% of the mean size) in rev-vdW-DF2, 0.50 (55%) in r²SCAN+rVV10, 0.35 (39%) in optB88-vdW and 0.16 (18%) in RPBE. On average rev-vdW-DF2 put the 7 from the gas 0.56 eV (77%) too low, the 5 splittings on the surface 0.29 eV (31%) too low and the 3 recombinations 0.28 eV (22%) too high. In rev-vdW-DF2, 29 differences between them of over 0.2 eV (0.87 on average) were 58% off, and 86% had the right sign. So rev-vdW-DF2 missed our pass mark (0.2 eV and 25%, with differences under 50% off and 85% right in sign). RPBE met it. Trends between faces are barely tested. No measured case had a halogen, a precursor or a large ligand, or was on Mo or a silicide.", "In all 26 whole reactions that were checked against tabulated enthalpies (of metal halides, carbonyls and RuO₄), all four methods put the way from the gaseous precursor to the film too far uphill, by a mean 1.6 to 1.9 eV a molecule (47% to 57% of the mean size). Their spread doesn't show this error, and how it's shared among the steps is unknown.", "A random 162 steps were searched again on PET-MAD alone, about three times as hard and from another seed. In rev-vdW-DF2 its top was over 0.1 eV lower (about 14% of a typical barrier) in 24, and that much higher in 11. Only 10 of the lower ones were converged saddles that lead to the products, and those were at most 0.5 eV lower.", "As a test of the program alone, VASP made r²SCAN+rVV10 single points on the same structures for 1099 steps of smaller fragments without spin. Its barriers differed from our DFT code's by a mean 0.004 eV (0.6% of their mean size), and by at most 0.03."], "outcome": "The top is a saddle that was converged on DFT's forces, with a negative curvature along its mode. DFT relaxations from its two sides gave the structures before and after it. Those could stop at 0.05 eV/Å, so either may be a shelf and no true minimum.", "top_above_the_reactants_eV": {"rev-vdW-DF2": 1.41, "r²SCAN+rVV10": 1.45, "optB88-vdW": 1.36, "RPBE": 0.86, "range": "0.59 eV, 46% of their mean size (0.09 eV without RPBE)"}, "reaction_energy_eV": {"rev-vdW-DF2": -0.24, "r²SCAN+rVV10": -0.23, "optB88-vdW": -0.23, "RPBE": -0.68, "range": "0.45 eV, 130% of their mean size (0.01 eV without RPBE)", "signs": "agree"}, "rates": {"about": "By transition-state theory, at kT/h over the highest in free energy of the top and the two sides, with no tunnelling, diffusion or count of equivalent paths. Where two fragments meet, a constant is per site, and is to be multiplied by both coverages. The adsorbate's atoms vibrate harmonically on a rigid slab, with imaginary modes and those under 50 cm⁻¹ raised to that, which understates the entropy of what is loosely bound.", "°C": [200, 300, 400], "forward": {"rev-vdW-DF2_zero_point_change_to_the_top_eV": -0.02, "rev-vdW-DF2_prefactor_over_the_top_at_300_°C_per_s": "7.7e+13", "log10_rate_constant_per_s": {"rev-vdW-DF2": [-1.0, 1.7, 3.6], "r²SCAN+rVV10": [-1.5, 1.3, 3.2], "optB88-vdW": [-0.5, 2.1, 3.9], "RPBE": [4.8, 6.5, 7.6], "range": [6.3, 5.2, 4.4], "range_without_RPBE": [1.0, 0.8, 0.7]}}, "backward": {"rev-vdW-DF2_zero_point_change_to_the_top_eV": -0.13, "rev-vdW-DF2_prefactor_over_the_top_at_300_°C_per_s": "2.0e+11", "log10_rate_constant_per_s": {"rev-vdW-DF2": [-4.8, -2.1, -0.1], "r²SCAN+rVV10": [-5.3, -2.4, -0.4], "optB88-vdW": [-4.2, -1.5, 0.4], "RPBE": [-3.7, -1.1, 0.7], "range": [1.6, 1.3, 1.1], "range_without_RPBE": [1.1, 0.9, 0.8]}}}, "in_rev-vdW-DF2": {"apart": {"Sc(CH3)Cp2*": "Sc to 3 Al and 1 Sc; C to 1 Al and 1 Sc; H to 1 Sc; C to 1 Sc (×5)", "H*": "H to 2 Al and 1 Sc", "ScCp2*": "Sc to 3 Al and 1 Sc; C to 1 Sc (×5)", "CH4*": "no bond to the slab"}, "along_the_path": {"before": {"eV_against_the_top_on_the_structures_mesh": -0.86, "parting_Sc1–C2_Å": 2.34, "forming_C2–H26_Å": 2.8, "bonded": "Sc to 1 Sc; C to 1 Sc; H to 1 Al and 1 Sc"}, "top": {"eV_against_the_top_on_the_structures_mesh": 0.0, "parting_Sc1–C2_Å": 2.41, "forming_C2–H26_Å": 1.66, "bonded": "Sc to 1 Al; C to 1 Sc; H to 1 Sc"}, "after": {"eV_against_the_top_on_the_structures_mesh": -1.39, "parting_Sc1–C2_Å": 4.95, "forming_C2–H26_Å": 1.1, "bonded": "Sc to 1 Al and 1 Sc; C to 1 Sc; H to 1 Sc"}}, "at_the_top": {"bonds_to_the_slab_Å": {"Sc1–Al(s)": [3.34], "C2–Sc(s)": [2.71], "H26–Sc(s)": [2.15]}, "own_bonds_Å": {"Sc1–C2": 2.41, "Sc1–C6": 2.48, "Sc1–C8": 2.47, "C6–C8": 1.42, "Sc1–C10": 2.47, "C8–C10": 1.42, "Sc1–C12": 2.49, "C10–C12": 1.42, "Sc1–C14": 2.49, "C6–C14": 1.42, "C12–C14": 1.42, "Sc1–C16": 2.5, "Sc1–C18": 2.5, "C16–C18": 1.42, "Sc1–C20": 2.48, "C18–C20": 1.42, "Sc1–C22": 2.48, "C20–C22": 1.42, "Sc1–C24": 2.5, "C16–C24": 1.42, "C22–C24": 1.42, "Sc1–H26": 2.09}, "bader_charge_e": -0.39, "bader_charges_e": {"Sc1": 1.64, "C2": -0.38, "C6": -0.17, "C8": -0.15, "C10": -0.15, "C12": -0.14, "C14": -0.15, "C16": -0.15, "C18": -0.15, "C20": -0.18, "C22": -0.16, "C24": -0.12}, "work_function_eV": {"clean": 4.43, "with_it": 3.97}, "d_band_centre_of_the_bonded_atoms_when_clean_eV": 1.96, "largest_move_of_a_slab_atom_Å": 0.18, "wavenumbers_cm-1": "1107i 26 32 40 54 66 68 86 114 154 178 220 232 235 245 257 290 308 354 375 466 515 600 601 602 606 746 757 766 773 778 783 792 830 831 833 834 866 870 881 885 1000 1003 1004 1010 1040 1046 1052 1055 1126 1127 1131 1240 1246 1321 1356 1357 1360 1362 1366 1411 1423 1425 1427 1429 2824 2882 3041 3043 3093 3106 3113 3124 3125 3127 3134 3146 3150", "structure_Å": "Sc1 0.00 0.00 3.45; C2 -1.92 -1.24 2.69; H3 -1.79 -2.33 2.63; H4 -2.09 -0.95 3.75; H5 -2.88 -0.94 2.22; C6 2.17 -1.20 3.54; H7 2.95 -0.98 2.80; C8 2.00 -0.56 4.78; H9 2.61 0.25 5.18; C10 0.89 -1.16 5.44; H11 0.51 -0.91 6.43; C12 0.39 -2.18 4.60; H13 -0.46 -2.83 4.81; C14 1.17 -2.20 3.42; H15 1.04 -2.87 2.57; C16 -1.48 1.40 4.89; H17 -2.20 0.92 5.55; C18 -1.72 1.81 3.55; H19 -2.65 1.70 2.99; C20 -0.52 2.39 3.07; H21 -0.38 2.82 2.08; C22 0.45 2.35 4.10; H23 1.47 2.73 4.03; C24 -0.15 1.75 5.23; H25 0.33 1.58 6.19; H26 -0.80 -0.62 1.62; Al(s) 0.61 -0.14 0.17; Sc(s) -2.11 -1.10 -0.02"}}, "notes": ["Whatever has over nine atoms other than H is in a wider cell than the rest. Each energy is taken against its own cell's clean slab."], "doubts": ["Some of these results are doubtful; see the notes after them."], "notes_on_the_results": {"doubts": ["Sc(CH3)Cp2* has a ring that lies on the slab, and holds its Sc by only one carbon, so it's well on the way to splitting."]}, "run_times": ["a search for a fragment's poses with the learned potential PET-MAD (137 atoms): 1,479 s on 16 vCPUs (AMD EPYC).", "a search for a step's saddles with the learned potential PET-MAD, 2 runs (138 atoms): 2,885 to 4,037 s each on 16 vCPUs (AMD EPYC).", "rev-vdW-DF2 search for a saddle and its ends in our DFT code, with the learned potential PET-MAD choosing the steps, 3 runs (138 atoms): 1,398 to 1,871 s each on 16 vCPUs (AMD EPYC).", "rev-vdW-DF2 relaxation of a slab in our DFT code (112 atoms): 53 s on 16 vCPUs (AMD EPYC).", "rev-vdW-DF2 single point on a slab in our DFT code, with a search for lower electronic states, 3 runs (112 to 138 atoms): 47 to 405 s each on 16 vCPUs (AMD EPYC).", "r²SCAN+rVV10 single point on a slab in our DFT code, with a search for lower electronic states, 2 runs (112 to 138 atoms): 153 to 163 s each on 16 vCPUs (AMD EPYC).", "optB88-vdW single point on a slab in our DFT code, with a search for lower electronic states, 2 runs (112 to 138 atoms): 37 to 62 s each on 16 vCPUs (AMD EPYC).", "RPBE single point on a slab in our DFT code, with a search for lower electronic states, 2 runs (112 to 138 atoms): 36 to 37 s each on 16 vCPUs (AMD EPYC).", "searches for saddles and their ends with a learned potential, and not DFT (138 atoms): 21 s on one shared H100.", "rev-vdW-DF2 force constants of an adsorbate by finite differences in our DFT code, 5 runs (138 atoms): 644 to 2,882 s each on 16 vCPUs (AMD EPYC, Intel Xeon)."]}